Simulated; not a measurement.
{"material": "amorphous Ge₂₂Te₇₈", "family": "selector and phase-change alloys", "design": {"base": "Te", "second": "Ge", "second_percent": 22, "third": null, "third_percent": 0, "fourth": null, "fourth_percent": 0}, "nominal_atomic_percent": {"Ge": 22.0, "Te": 78.0}, "method": "One cell of this glass, which learned potentials quenched from the melt and DFT then relaxed. One cell's values scatter about the glass's. The melts were cooled under a load, which was chosen to bring six trial glasses near their measured densities. So fast a quench leaves more disorder than a real glass has, and the composition may really crystallise or unmix. VASP then calculated the cells in r²SCAN+rVV10 at one k-point, without spin. A cell counts as relaxed if no force is over 0.15 eV/Å. A learned potential proposes how the ions follow a strain or a field, and directions in which it slides are pinned. That can leave one cell's modulus a fifth too high. The moduli are Voigt's averages, an upper bound. Neighbours are counted within 0.4 Å of the sum of their covalent radii but not across four-membered rings, and their means are over the atoms. The mean bond length averages each kind of bond's median. The formation energy is from the elements' crystals and molecules, whose runs had their own cutoff and k-meshes, with no correction. The electrons' responses are plain r²SCAN's. The spectrum is of independent electrons on a finer mesh, with the empty bands raised by HSE06's shift. Tauc's line is fitted where α is 100,000 to 400,000 per cm. The index is at 1550 nm, from that spectrum alone. The index leaves out the defects' absorption, below the Tauc gap or under 0.25 eV in r²SCAN. A nearly gapless cell's index can be a fifth from the others'.", "check_against_measurements": {"summary": "Against measurements on chalcogenide films and glasses, this method's mean error, and its root-mean-square error in a change, were: density 3% low and 4% (32 cases, and 1 with no value); Young's modulus 14% low and 20% (32 cases); index 7% high and 11% (18 cases); dielectric constant κ 4% high and 24% (8 cases, and 2 with no value); Tauc gap 22% low and 29% (27 cases). Over amorphous materials of all sorts, they were 1% high and 2% for 50 bond lengths, and 1% high and 13% for 53 coordination numbers. Between like materials the Tauc gap did no better than predicting no change. There were too few cases to judge dielectric constant κ. No formation energy or thermal conductivity was compared.", "properties": {"density": {"bar": "met", "least_change_taken_as_resolved": "10%"}, "Young's modulus": {"bar": "missed, with an error in a change of 20%, against a bar of 13% and 44% for predicting no change", "least_change_taken_as_resolved": "22%"}, "refractive index": {"bar": "missed, with an error in a change of 11%, against a bar of 3.5% and 22% for predicting no change", "least_change_taken_as_resolved": "13%"}, "mean bond length": {"bar": "missed, with an error in a change of 2.7% among films, against a bar of 2% and 22% for predicting no change", "least_change_taken_as_resolved": "4%"}, "mean coordination number": {"bar": "missed, with an error in a change of 13% (15% among films), against a bar of 10% and 69% for predicting no change", "least_change_taken_as_resolved": "17%"}}, "failed": {"Tauc gap, between like materials": "an error in a change of 29%, against a bar of 9% and 24% for predicting no change"}}, "atoms_in_the_cell": {"Ge": 22, "Te": 78}, "density_g_per_cm3": 5.368, "youngs_modulus_gpa": 17.291, "mean_coordination": 2.56, "mean_bond_length_angstrom": 2.693, "formation_energy_ev_per_atom": 0.073, "refractive_index": 4.026, "tauc_gap_ev": 0.719, "bulk_modulus_gpa": 13.681, "shear_modulus_gpa": 6.705, "hse06_gap_between_levels_at_gamma_ev": 0.438, "failures": ["It gave no response to a field. Its gap in r²SCAN is under 0.25 eV, which is too narrow for a finite field."], "structure_from_the_learned_potential": {"cubic_cell_side_angstrom": 15.219, "positions_angstrom": {"Ge": [[9.584, 5.999, 4.088], [11.45, 5.898, 7.996], [0.543, 11.889, 8.561], [9.259, 0.381, 6.373], [3.22, 9.682, 10.073], [1.868, 1.239, 14.872], [11.314, 13.458, 4.508], [5.195, 5.994, 3.518], [5.493, 3.579, 13.917], [3.224, 8.466, 13.337], [8.976, 10.955, 14.128], [13.812, 3.45, 14.397], [2.983, 11.251, 1.373], [12.745, 6.27, 5.862], [0.149, 7.328, 0.263], [12.089, 6.826, 13.422], [4.273, 2.251, 3.476], [15.203, 14.56, 11.535], [0.877, 4.919, 6.977], [4.314, 1.607, 14.859], [12.264, 10.128, 8.887], [7.707, 3.637, 1.804]], "Te": [[4.01, 8.725, 2.162], [1.426, 14.289, 8.187], [0.966, 1.642, 2.059], [3.378, 1.067, 5.654], [10.853, 7.641, 11.293], [9.863, 2.254, 9.69], [14.809, 14.625, 5.877], [10.161, 4.426, 2.125], [10.852, 13.668, 7.055], [14.614, 13.491, 0.149], [3.467, 4.638, 6.927], [5.398, 12.611, 9.619], [9.327, 4.577, 6.304], [12.214, 11.56, 11.098], [14.224, 5.179, 1.093], [9.294, 13.539, 2.845], [2.383, 10.231, 7.723], [3.488, 11.85, 11.548], [3.824, 4.778, 12.291], [10.746, 9.759, 0.386], [7.423, 2.681, 12.359], [2.597, 3.88, 2.353], [0.027, 2.889, 5.573], [5.143, 7.922, 9.799], [0.547, 2.454, 12.989], [2.7, 6.615, 15.098], [13.095, 14.359, 13.178], [4.995, 0.357, 1.822], [11.074, 15.053, 10.431], [4.333, 3.077, 10.177], [1.98, 13.893, 14.442], [7.576, 12.936, 11.302], [5.19, 15.087, 13.098], [13.227, 4.234, 4.288], [7.019, 9.627, 8.644], [13.702, 15.208, 9.395], [14.065, 8.512, 13.599], [11.472, 7.776, 4.153], [11.434, 12.654, 1.084], [6.761, 9.87, 0.091], [6.916, 12.39, 6.412], [7.992, 5.323, 11.805], [1.884, 10.503, 14.208], [9.883, 7.158, 14.762], [10.774, 2.229, 5.236], [12.724, 0.328, 3.857], [8.026, 1.281, 0.696], [12.811, 3.64, 8.7], [10.044, 2.317, 14.278], [7.332, 14.653, 4.836], [1.772, 7.881, 11.242], [5.38, 12.208, 0.54], [1.765, 7.978, 3.962], [0.093, 4.553, 9.435], [12.395, 1.799, 0.6], [4.358, 7.104, 5.922], [6.393, 5.389, 0.329], [7.563, 10.29, 4.64], [8.814, 10.4, 11.532], [13.756, 11.2, 7.058], [12.75, 11.559, 3.507], [15.05, 11.696, 11.107], [3.511, 13.672, 4.819], [5.81, 8.727, 12.751], [7.744, 1.139, 8.333], [12.491, 4.471, 12.414], [4.804, 10.089, 4.551], [15.097, 9.047, 2.194], [7.532, 7.369, 3.181], [13.105, 7.724, 9.598], [3.334, 0.74, 11.193], [7.351, 5.198, 9.147], [8.956, 7.612, 8.103], [10.157, 10.15, 7.386], [0.884, 12.985, 4.033], [15.14, 7.334, 6.373], [6.487, 3.522, 4.22], [9.278, 13.486, 14.244]]}}, "structure_relaxed_by_dft": {"cubic_cell_side_angstrom": 15.288, "positions_angstrom": {"Ge": [[9.654, 6.032, 4.091], [11.538, 5.854, 7.911], [0.536, 11.995, 8.6], [9.464, 0.35, 6.488], [3.249, 9.724, 10.085], [1.893, 1.242, 15.006], [11.433, 13.45, 4.543], [5.242, 6.031, 3.586], [5.505, 3.594, 13.957], [3.172, 8.451, 13.324], [8.956, 10.99, 14.241], [13.815, 3.441, 14.474], [2.879, 11.229, 1.325], [12.879, 6.268, 5.84], [0.042, 7.36, 0.179], [12.005, 6.88, 13.398], [4.288, 2.287, 3.522], [15.254, 14.633, 11.61], [0.959, 4.976, 7.172], [4.349, 1.634, 14.973], [12.33, 10.192, 8.882], [7.664, 3.704, 1.797]], "Te": [[3.942, 8.685, 2.056], [1.47, 14.392, 8.276], [0.938, 1.635, 2.115], [3.504, 1.077, 5.721], [10.888, 7.599, 11.147], [10.022, 2.35, 9.792], [14.974, 14.724, 5.895], [10.141, 4.398, 2.158], [11.007, 13.629, 7.116], [14.584, 13.607, 0.151], [3.553, 4.806, 7.264], [5.436, 12.549, 9.564], [9.477, 4.582, 6.311], [12.301, 11.695, 11.063], [14.16, 5.237, 1.043], [9.391, 13.63, 2.894], [2.408, 10.362, 7.742], [3.503, 11.883, 11.578], [3.774, 4.714, 12.304], [10.771, 9.808, 0.417], [7.513, 2.75, 12.422], [2.549, 3.873, 2.388], [0.097, 2.926, 5.744], [5.171, 7.942, 9.846], [0.558, 2.487, 13.145], [2.596, 6.623, 15.1], [13.074, 14.506, 13.175], [5.022, 0.368, 1.897], [11.223, 15.226, 10.554], [4.296, 2.938, 10.243], [1.927, 13.945, 14.589], [7.637, 12.914, 11.158], [5.224, 15.137, 13.233], [13.489, 4.262, 4.291], [7.206, 9.55, 8.715], [13.853, 0.02, 9.416], [14.019, 8.542, 13.576], [11.587, 7.777, 4.125], [11.448, 12.742, 1.043], [6.691, 9.93, 0.099], [6.963, 12.546, 6.359], [7.848, 5.44, 11.827], [1.841, 10.52, 14.154], [9.84, 7.226, 14.792], [11.04, 2.162, 5.38], [12.843, 0.293, 3.933], [8.052, 1.319, 0.753], [12.89, 3.629, 8.71], [10.106, 2.28, 14.408], [7.493, 14.861, 4.892], [1.747, 7.901, 11.189], [5.322, 12.25, 0.65], [1.739, 7.988, 3.895], [0.044, 4.617, 9.584], [12.433, 1.836, 0.7], [4.354, 7.192, 5.96], [6.311, 5.452, 0.306], [7.527, 10.447, 4.625], [8.751, 10.363, 11.676], [13.847, 11.267, 7.064], [12.888, 11.605, 3.484], [15.082, 11.687, 11.151], [3.587, 13.776, 4.864], [5.783, 8.815, 12.773], [7.935, 1.172, 8.411], [12.497, 4.492, 12.494], [4.792, 10.06, 4.441], [15.148, 9.075, 2.142], [7.586, 7.402, 3.24], [13.149, 7.761, 9.524], [3.29, 0.659, 11.394], [7.335, 5.242, 9.15], [9.027, 7.527, 7.982], [10.164, 10.184, 7.412], [0.984, 13.095, 4.032], [15.253, 7.353, 6.444], [6.505, 3.579, 4.255], [9.277, 13.526, 14.388]]}}, "run_times": ["melt and quench on a learned NEP in LAMMPS, and an anneal on PET-MAD-S 1.6, 6 runs (100 atoms): 692 to 1,194 s each on 4 vCPUs (AMD EPYC, Intel Xeon).", "r²SCAN+rVV10 relaxation in VASP, 6 runs (100 atoms): 1,185 to 2,951 s each on 16 vCPUs (AMD EPYC, Intel Xeon).", "r²SCAN response to a field in VASP, with no result, 3 runs: 76 to 128 s each on 16 vCPUs (Intel Xeon).", "r²SCAN+rVV10 elastic constants in VASP, 6 runs (100 atoms): 833 to 1,439 s each on 16 vCPUs (AMD EPYC, Intel Xeon).", "HSE06 levels in VASP, 4 runs (100 atoms): 172 to 254 s each on 16 vCPUs (AMD EPYC, Intel Xeon).", "r²SCAN optical spectrum in VASP, 4 runs (100 atoms): 440 to 545 s each on 16 vCPUs (AMD EPYC, Intel Xeon).", "r²SCAN response to a field in VASP (100 atoms): 3,956 s on 16 vCPUs (AMD EPYC)."]}